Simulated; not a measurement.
{"series": "A free film of a compound in the phase tetragonal (P4₂/nmc) with (110) faces, 6 layers of cations thick, with its lattice free, bare", "what_changes": "the compound", "about": "These values are gathered from the members' own records, and the series may have further members that aren't given here. A pair of members is compared in the methods that have both. The methods disagree on it if two put it in opposite orders, each by more than any stated margin, and it's otherwise too close to tell if one is within that margin. Signs are counted likewise. A percentage is null where the mean size is within the margin. Agreement between methods doesn't show that they're right.", "quantities": [{"quantity": "the mean surface energy of its two faces, in J/m²", "methods_and_checks": ["Single points, in VASP unless another code is named, on r²SCAN+rVV10 structures that the learned potential PET-MAD searched, at 0 K with static nuclei. One-shot HSE06 is HSE06's energy and levels on r²SCAN+rVV10's orbitals, without self-consistency. r²SCAN+rVV10's bare surface energies, as means over Wulff shapes, against 17 measured on oxides, nearly all by calorimetry on powders: 28% off on average (our mark is 25%), and 7 are too large in size; the changes between them are 79% off (mark 50%), and 37 of 49 go the right way. This missed our marks. The measurements disagree too: monoclinic ZrO2 has 3.45 J/m² by its heat of solution (Radha et al., 2009), and 1.93 by that of adsorbing water (Drazin and Castro, 2015). r²SCAN+rVV10's shifts of the outer atoms, against 18 from diffraction on TiO2, Al2O3, MgO and ZnO: 64% off on average (our mark is 40%), and 12 are too large in size; 16 of 18 have the right sign. This missed our marks. A search with twice the effort, from another seed, found a lower form, by over 0.02 J/m², in 0 of 40 bare films that keep their phase. The largest gain was 0.00 J/m², or 0% of their mean surface energy. The records give the forms so found, but a film with no such start may have missed as much."], "members": [{"member": "HfO2", "note": "It isn't the lowest form, as even at the crystal's own lattice a film that we count as having left this phase lies 0.61 J/m² lower in r²SCAN+rVV10.", "r²SCAN+rVV10": 2.189, "r²SCAN": 1.933, "PBEsol": 1.83, "LDA": 2.067, "one-shot HSE06": 1.779, "HSE06": 1.774}, {"member": "ZrO2", "note": "It isn't the lowest form, as even at the crystal's own lattice a film that we count as having left this phase lies 0.45 J/m² lower in r²SCAN+rVV10.", "r²SCAN+rVV10": 2.044, "r²SCAN": 1.809, "PBEsol": 1.707, "LDA": 1.948, "one-shot HSE06": 1.678, "HSE06": 1.677}, {"member": "Hf0.5Zr0.5O2", "note": "It isn't the lowest form, as even at the crystal's own lattice a film that we count as having left this phase lies 0.55 J/m² lower in r²SCAN+rVV10.", "r²SCAN+rVV10": 2.103, "r²SCAN": 1.858, "PBEsol": 1.76, "LDA": 2.0, "one-shot HSE06": 1.719, "HSE06": 1.716}], "agreement": {"margin": 0.02, "all methods": {"on_each_member's_sign": {"agree": 3, "disagree": 0}, "on_each_pair's_order": {"agree": 3, "disagree": 0}}, "r²SCAN against r²SCAN+rVV10": {"on_each_member's_sign": {"agree": 3, "disagree": 0}, "on_each_pair's_order": {"agree": 3, "disagree": 0}, "mean_difference": -0.245, "mean_absolute_difference_as_percent_of_the_mean_size": 11.6, "mean_absolute_difference_in_changes_between_members_as_percent_of_their_mean_size": 14.5}, "PBEsol against r²SCAN+rVV10": {"on_each_member's_sign": {"agree": 3, "disagree": 0}, "on_each_pair's_order": {"agree": 3, "disagree": 0}, "mean_difference": -0.346, "mean_absolute_difference_as_percent_of_the_mean_size": 16.4, "mean_absolute_difference_in_changes_between_members_as_percent_of_their_mean_size": 15.2}, "LDA against r²SCAN+rVV10": {"on_each_member's_sign": {"agree": 3, "disagree": 0}, "on_each_pair's_order": {"agree": 3, "disagree": 0}, "mean_difference": -0.107, "mean_absolute_difference_as_percent_of_the_mean_size": 5.1, "mean_absolute_difference_in_changes_between_members_as_percent_of_their_mean_size": 17.9}, "one-shot HSE06 against r²SCAN+rVV10": {"on_each_member's_sign": {"agree": 3, "disagree": 0}, "on_each_pair's_order": {"agree": 3, "disagree": 0}, "mean_difference": -0.387, "mean_absolute_difference_as_percent_of_the_mean_size": 18.3, "mean_absolute_difference_in_changes_between_members_as_percent_of_their_mean_size": 30.3}, "HSE06 against r²SCAN+rVV10": {"on_each_member's_sign": {"agree": 3, "disagree": 0}, "on_each_pair's_order": {"agree": 3, "disagree": 0}, "mean_difference": -0.39, "mean_absolute_difference_as_percent_of_the_mean_size": 18.5, "mean_absolute_difference_in_changes_between_members_as_percent_of_their_mean_size": 33.1}}}, {"quantity": "the film's energy over the compound's usual crystal, in meV per cation", "methods_and_checks": ["Single points, in VASP unless another code is named, on r²SCAN+rVV10 structures that the learned potential PET-MAD searched, at 0 K with static nuclei. One-shot HSE06 is HSE06's energy and levels on r²SCAN+rVV10's orbitals, without self-consistency. r²SCAN+rVV10's bare surface energies, as means over Wulff shapes, against 17 measured on oxides, nearly all by calorimetry on powders: 28% off on average (our mark is 25%), and 7 are too large in size; the changes between them are 79% off (mark 50%), and 37 of 49 go the right way. This missed our marks. The measurements disagree too: monoclinic ZrO2 has 3.45 J/m² by its heat of solution (Radha et al., 2009), and 1.93 by that of adsorbing water (Drazin and Castro, 2015). r²SCAN+rVV10's shifts of the outer atoms, against 18 from diffraction on TiO2, Al2O3, MgO and ZnO: 64% off on average (our mark is 40%), and 12 are too large in size; 16 of 18 have the right sign. This missed our marks. A search with twice the effort, from another seed, found a lower form, by over 0.02 J/m², in 0 of 40 bare films that keep their phase. The largest gain was 0.00 J/m², or 0% of their mean surface energy. The records give the forms so found, but a film with no such start may have missed as much."], "members": [{"member": "HfO2", "note": "It isn't the lowest form, as even at the crystal's own lattice a film that we count as having left this phase lies 0.61 J/m² lower in r²SCAN+rVV10.", "r²SCAN+rVV10": 719.8, "r²SCAN": 670.5, "PBEsol": 629.7, "LDA": 673.6, "one-shot HSE06": 636.7, "HSE06": 634.6}, {"member": "ZrO2", "note": "It isn't the lowest form, as even at the crystal's own lattice a film that we count as having left this phase lies 0.45 J/m² lower in r²SCAN+rVV10.", "r²SCAN+rVV10": 623.5, "r²SCAN": 577.7, "PBEsol": 548.4, "LDA": 590.7, "one-shot HSE06": 558.4, "HSE06": 556.8}, {"member": "Hf0.5Zr0.5O2", "note": "It isn't the lowest form, as even at the crystal's own lattice a film that we count as having left this phase lies 0.55 J/m² lower in r²SCAN+rVV10.", "r²SCAN+rVV10": 668.6, "r²SCAN": 621.0, "PBEsol": 586.8, "LDA": 630.2, "one-shot HSE06": 594.8, "HSE06": 593.0}], "agreement": {"margin": 3.0, "all methods": {"on_each_member's_sign": {"agree": 3, "disagree": 0}, "on_each_pair's_order": {"agree": 3, "disagree": 0}}, "r²SCAN against r²SCAN+rVV10": {"on_each_member's_sign": {"agree": 3, "disagree": 0}, "on_each_pair's_order": {"agree": 3, "disagree": 0}, "mean_difference": -47.6, "mean_absolute_difference_as_percent_of_the_mean_size": 7.1, "mean_absolute_difference_in_changes_between_members_as_percent_of_their_mean_size": 3.6}, "PBEsol against r²SCAN+rVV10": {"on_each_member's_sign": {"agree": 3, "disagree": 0}, "on_each_pair's_order": {"agree": 3, "disagree": 0}, "mean_difference": -82.3, "mean_absolute_difference_as_percent_of_the_mean_size": 12.3, "mean_absolute_difference_in_changes_between_members_as_percent_of_their_mean_size": 15.6}, "LDA against r²SCAN+rVV10": {"on_each_member's_sign": {"agree": 3, "disagree": 0}, "on_each_pair's_order": {"agree": 3, "disagree": 0}, "mean_difference": -39.1, "mean_absolute_difference_as_percent_of_the_mean_size": 5.8, "mean_absolute_difference_in_changes_between_members_as_percent_of_their_mean_size": 13.9}, "one-shot HSE06 against r²SCAN+rVV10": {"on_each_member's_sign": {"agree": 3, "disagree": 0}, "on_each_pair's_order": {"agree": 3, "disagree": 0}, "mean_difference": -74.0, "mean_absolute_difference_as_percent_of_the_mean_size": 11.0, "mean_absolute_difference_in_changes_between_members_as_percent_of_their_mean_size": 18.7}, "HSE06 against r²SCAN+rVV10": {"on_each_member's_sign": {"agree": 3, "disagree": 0}, "on_each_pair's_order": {"agree": 3, "disagree": 0}, "mean_difference": -75.8, "mean_absolute_difference_as_percent_of_the_mean_size": 11.3, "mean_absolute_difference_in_changes_between_members_as_percent_of_their_mean_size": 19.2}}}, {"quantity": "the film's gap, in eV", "methods_and_checks": ["Single points, in VASP unless another code is named, on r²SCAN+rVV10 structures that the learned potential PET-MAD searched, at 0 K with static nuclei. One-shot HSE06 is HSE06's energy and levels on r²SCAN+rVV10's orbitals, without self-consistency. The crystals' ionisation energies in HSE06, one-shot or self-consistent, against 9 from photoemission on oxides and GaN: 7% off on average (our mark is 10%), and 3 are too large in size; the changes between them are 71% off (mark 50%), and 24 of 27 go the right way. This missed our marks. A search with twice the effort, from another seed, found a lower form, by over 0.02 J/m², in 0 of 40 bare films that keep their phase. The largest gain was 0.00 J/m², or 0% of their mean surface energy. The records give the forms so found, but a film with no such start may have missed as much. One-shot gaps are wider than self-consistent ones by 10% in TiO2, 32% in CeO2, and within 5% of them in our other compounds that had both."], "members": [{"member": "HfO2", "note": "It isn't the lowest form, as even at the crystal's own lattice a film that we count as having left this phase lies 0.61 J/m² lower in r²SCAN+rVV10.", "r²SCAN+rVV10": 4.07, "one-shot HSE06": 5.34, "HSE06": 5.23}, {"member": "ZrO2", "note": "It isn't the lowest form, as even at the crystal's own lattice a film that we count as having left this phase lies 0.45 J/m² lower in r²SCAN+rVV10.", "r²SCAN+rVV10": 3.79, "one-shot HSE06": 5.01, "HSE06": 4.89}, {"member": "Hf0.5Zr0.5O2", "note": "It isn't the lowest form, as even at the crystal's own lattice a film that we count as having left this phase lies 0.55 J/m² lower in r²SCAN+rVV10.", "r²SCAN+rVV10": 3.95, "one-shot HSE06": 5.19, "HSE06": 5.07}], "agreement": {"margin": 0.05, "all methods": {"on_each_member's_sign": {"agree": 3, "disagree": 0}, "on_each_pair's_order": {"agree": 3, "disagree": 0}}, "one-shot HSE06 against r²SCAN+rVV10": {"on_each_member's_sign": {"agree": 3, "disagree": 0}, "on_each_pair's_order": {"agree": 3, "disagree": 0}, "mean_difference": 1.24, "mean_absolute_difference_as_percent_of_the_mean_size": 31.6, "mean_absolute_difference_in_changes_between_members_as_percent_of_their_mean_size": 17.9}, "HSE06 against r²SCAN+rVV10": {"on_each_member's_sign": {"agree": 3, "disagree": 0}, "on_each_pair's_order": {"agree": 3, "disagree": 0}, "mean_difference": 1.13, "mean_absolute_difference_as_percent_of_the_mean_size": 28.6, "mean_absolute_difference_in_changes_between_members_as_percent_of_their_mean_size": 21.4}}}, {"quantity": "the crystal's ionisation energy through the film's faces, as their mean, in eV", "methods_and_checks": ["Single points, in VASP unless another code is named, on r²SCAN+rVV10 structures that the learned potential PET-MAD searched, at 0 K with static nuclei. One-shot HSE06 is HSE06's energy and levels on r²SCAN+rVV10's orbitals, without self-consistency. The crystals' ionisation energies in HSE06, one-shot or self-consistent, against 9 from photoemission on oxides and GaN: 7% off on average (our mark is 10%), and 3 are too large in size; the changes between them are 71% off (mark 50%), and 24 of 27 go the right way. This missed our marks. A search with twice the effort, from another seed, found a lower form, by over 0.02 J/m², in 0 of 40 bare films that keep their phase. The largest gain was 0.00 J/m², or 0% of their mean surface energy. The records give the forms so found, but a film with no such start may have missed as much. One-shot gaps are wider than self-consistent ones by 10% in TiO2, 32% in CeO2, and within 5% of them in our other compounds that had both."], "members": [{"member": "HfO2", "note": "It isn't the lowest form, as even at the crystal's own lattice a film that we count as having left this phase lies 0.61 J/m² lower in r²SCAN+rVV10.", "r²SCAN+rVV10": 8.4, "one-shot HSE06": 9.11, "HSE06": 9.15}, {"member": "ZrO2", "note": "It isn't the lowest form, as even at the crystal's own lattice a film that we count as having left this phase lies 0.45 J/m² lower in r²SCAN+rVV10.", "r²SCAN+rVV10": 8.19, "one-shot HSE06": 8.91, "HSE06": 8.94}, {"member": "Hf0.5Zr0.5O2", "note": "It isn't the lowest form, as even at the crystal's own lattice a film that we count as having left this phase lies 0.55 J/m² lower in r²SCAN+rVV10.", "r²SCAN+rVV10": 8.27, "one-shot HSE06": 8.98, "HSE06": 9.0}], "agreement": {"margin": 0.05, "all methods": {"on_each_member's_sign": {"agree": 3, "disagree": 0}, "on_each_pair's_order": {"agree": 3, "disagree": 0}}, "one-shot HSE06 against r²SCAN+rVV10": {"on_each_member's_sign": {"agree": 3, "disagree": 0}, "on_each_pair's_order": {"agree": 3, "disagree": 0}, "mean_difference": 0.713, "mean_absolute_difference_as_percent_of_the_mean_size": 8.6, "mean_absolute_difference_in_changes_between_members_as_percent_of_their_mean_size": 4.8}, "HSE06 against r²SCAN+rVV10": {"on_each_member's_sign": {"agree": 3, "disagree": 0}, "on_each_pair's_order": {"agree": 3, "disagree": 0}, "mean_difference": 0.743, "mean_absolute_difference_as_percent_of_the_mean_size": 9.0, "mean_absolute_difference_in_changes_between_members_as_percent_of_their_mean_size": 9.5}}}, {"quantity": "the mean strain of the free lattice, in per cent", "methods_and_checks": ["Single points, in VASP unless another code is named, on r²SCAN+rVV10 structures that the learned potential PET-MAD searched, at 0 K with static nuclei. One-shot HSE06 is HSE06's energy and levels on r²SCAN+rVV10's orbitals, without self-consistency. It hasn't been checked against measurements. A search with twice the effort, from another seed, found a lower form, by over 0.02 J/m², in 0 of 40 bare films that keep their phase. The largest gain was 0.00 J/m², or 0% of their mean surface energy. The records give the forms so found, but a film with no such start may have missed as much."], "members": [{"member": "HfO2", "note": "It isn't the lowest form, as even at the crystal's own lattice a film that we count as having left this phase lies 0.61 J/m² lower in r²SCAN+rVV10.", "r²SCAN+rVV10": -1.54}, {"member": "ZrO2", "note": "It isn't the lowest form, as even at the crystal's own lattice a film that we count as having left this phase lies 0.45 J/m² lower in r²SCAN+rVV10.", "r²SCAN+rVV10": -1.55}, {"member": "Hf0.5Zr0.5O2", "note": "It isn't the lowest form, as even at the crystal's own lattice a film that we count as having left this phase lies 0.55 J/m² lower in r²SCAN+rVV10.", "r²SCAN+rVV10": -1.53}]}]}